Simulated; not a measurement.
{"formula": "Ta2V3Ir", "space_group": "P6_3/mmc", "property": "electric field gradients and quadrupole couplings", "method": {"name": "r²SCAN", "program": "dft", "known_error": "These runs use's own PAW data, which differ from the ground state's."}, "notes": ["The gradients are for atoms at rest. Vzz is the tensor's principal value of largest size. A coupling is the size of eQVzz/h, for the isotope's tabulated quadrupole moment Q (Stone, IAEA, INDC(NDS)-0833, 2021).", "Spin–orbit coupling is left out, which can move the gradients at and beside Ta and Ir. In our tests it moved some heavy elements' by next to nothing, and Bi's in Bi₂Se₃ by over half."], "caution": "Some of these results are doubtful; see the notes after them.", "structure": {"cell": {"a": 4.989, "c": 8.375}, "sites": [["Ta", "4f", "1/3", "2/3", 0.0572], ["V", "6h", 0.828, 0.656, 0.25], ["Ir", "2a", 0, 0, 0]], "relaxed_in": "r²SCAN", "starting_structure": "a guess, made by putting other elements into another crystal's structure, and relaxing or resizing it with learned potentials"}, "values": {"sites": {"Ta": {"Vzz_1e21_V_per_m2": null}, "V": {"Vzz_1e21_V_per_m2": -2.62, "asymmetry": 0.86, "isotope": "51V", "quadrupole_coupling_size_MHz": 3.29, "highest_NQR_line_MHz": 0.65}, "Ir": {"Vzz_1e21_V_per_m2": -14.5, "asymmetry": 0.0, "Vzz_axis": "along c", "isotope": "191Ir", "quadrupole_coupling_size_MHz": 287, "highest_NQR_line_MHz": 143}}}, "ground_state": {"method": "r²SCAN", "program": "dft", "energy_above_hull_meV_per_atom": 0, "magnetic_order": "none"}, "notes_on_the_results": {"notes": ["In 10²¹ V/m², Vzz comes out as −0.25 (asymmetry 0.00) at Ta. That isn't given as a value, since it changes much with the k-points.", "By Löwdin's projections in the DFT code, Ir's d orbitals hold 7.84 electrons, and dxy + dx²−y² − (dxz + dyz)/2 − dz² is −0.07, with z along the axis of Vzz. These counts move charge from anions to cations, so they compare only between sites with like neighbours, and to about 0.03 electron. A positive imbalance makes Vzz more positive, but uneven p orbitals, which aren't counted, often outweigh it.", "The gradient at Ir is less sure than the known error says.", "At V, a coarser mesh of k-points may change the gradient by up to a quarter, or by 0.04 × 10²¹ V/m² where it is small.", "Where the asymmetry is near 1, Vzz's sign and axis say little."]}, "run_times": {"this_property": ["r²SCAN single point with electric field gradients (12 atoms, 1,352 k-points): 32 s on 4 vCPUs (Intel Xeon).", "r²SCAN single point with electric field gradients on a coarser k-mesh as a check (12 atoms, 600 k-points): 55 s on 4 vCPUs (Intel Xeon).", "r²SCAN single point (12 atoms, 600 k-points): 27 s on 4 vCPUs (AMD EPYC).", "Together these used 7.6 vCPU-minutes."]}}